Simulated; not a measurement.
{"formula": "Cu2GeS3", "space_group": "Cc", "property": "relaxed structure and ground state", "method": {"name": "BLYP", "program": "dft", "in_general": "The crystal is relaxed with density functional theory in a plane-wave PAW code, using BLYP, a GGA functional, with spin. DFT starts from a learned potential's guess (PET-MAD or PET-OMat) where that lies near the starting structure, and from the starting structure too where the guess goes far. A few collinear magnetic orders are tried wherever a moment survives, and the relaxation keeps the starting symmetry unless such an order lowers it. All this is at 0 K, for perfectly ordered crystals, without zero-point energy, spin–orbit coupling, a Hubbard U or long-range dispersion forces."}, "structure": {"cell": {"a": 6.643, "b": 11.572, "c": 6.697, "beta": 109.25}, "sites": [["Cu", "4a", 0, 0.0834, 0], ["Cu", "4a", 0.0087, 0.2496, 0.4987], ["Ge", "4a", 0.0204, 0.4121, 0.0167], ["S", "4a", 0.3813, 0.0838, 0.1299], ["S", "4a", 0.3843, 0.2482, 0.6275], ["S", "4a", 0.3861, 0.4153, 0.1262]], "relaxed_in": "BLYP", "starting_structure": "a calculated one from the Materials Project", "before_relaxation": {"space_group": "Cc", "cell": {"a": 6.418, "b": 11.203, "c": 6.44, "beta": 109.07}, "sites": [["Cu", "4a", 0, 0.085, 0], ["Cu", "4a", 0.0053, 0.2519, 0.5002], ["Ge", "4a", 0.0206, 0.4126, 0.0192], ["S", "4a", 0.3801, 0.0823, 0.1335], ["S", "4a", 0.3818, 0.2471, 0.6272], ["S", "4a", 0.3846, 0.4156, 0.1247]]}}, "values": {"volume_Å3_per_atom": 20.25, "density_g_per_cm3": 4.04, "formation_energy_eV_per_atom": -0.346, "band_gap_eV": 0.07, "least_direct_gap_eV": 0.11, "magnetic_order": "none"}, "notes_on_the_results": {"notes": ["Relaxed Cu₂GeS₃: space group Cc, 12 atoms in the primitive cell, 20.25 Å³ per atom, 4.04 g/cm³", "Neighbours: Cu1 has 4 S (1 at 2.34, 2 at 2.36 and 1 at 2.39 Å) [CuS₄ tetrahedron]. Cu2 has 4 S at 2.34 to 2.39 Å [CuS₄ tetrahedron]. Ge has 4 S (2 at 2.29, 1 at 2.42 and 1 at 2.45 Å) [GeS₄ tetrahedron, angles 105 to 113°]. S1 has 2 Cu at 2.39 Å and 2 Ge at 2.42 and 2.45 Å. S2 has 1 Ge at 2.29 Å and 3 Cu (1 at 2.35 and 2 at 2.36 Å). S3 has 1 Ge at 2.29 Å and 3 Cu (2 at 2.34 and 1 at 2.36 Å). The shortest Cu–Ge distance is 3.72 Å, Cu–Cu 3.79 Å and Ge–Ge 3.92 Å.", "Formation energy: −0.346 eV per atom, from fcc Cu (space group Fm-3m), Ge (space group Fd-3m) and orthorhombic S₈ (space group Fddd).", "Magnetism: no moments. No lower state came from starting with parallel spins.", "Band gap (BLYP): 0.07 eV, indirect, from a point near k = (0.13, 0.11, −0.04) to Γ. At their nearest, the two edges' k-points lie 0.14 Å⁻¹ apart. The least direct gap is 0.11 eV, at a point near k = (0.04, 0, 0). Here k is in the reciprocal axes of the conventional cell."]}, "run_times": {"this_calculation": ["BLYP single point, 4 runs (12 atoms): from 13 s (36 k-points, spin-polarised) to 41 s (135 k-points, spin-polarised, light settings) on 4 vCPUs (AMD EPYC), summing to 1.8 min.", "BLYP single point (12 atoms, 420 k-points): 22 s on 16 vCPUs (AMD EPYC).", "BLYP relaxation, 2 runs (12 atoms): 10 s (180 k-points, 2 steps) and 17 s (100 k-points, 6 steps) on 16 vCPUs (Intel Xeon).", "BLYP single point with band energies (12 atoms, 192 k-points, bands at 270 k-points): 28 s on 16 vCPUs (Intel Xeon).", "BLYP single point with band energies, 3 runs (12 atoms, 192 k-points): from 27 s (bands at 15 k-points) to 46 s (bands at 28 k-points) on 4 vCPUs (AMD EPYC), summing to 1.9 min.", "Together these used 35 vCPU-minutes."]}}